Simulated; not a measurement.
{"formula": "PbBi2S4", "space_group": "Pnma", "property": "relaxed structure and ground state", "method": {"name": "r²SCAN+D4", "program": "dft", "in_general": "The crystal is relaxed with density functional theory in a plane-wave PAW code, using r²SCAN+D4, with spin. That is r²SCAN, a meta-GGA functional, with the D4 correction for dispersion forces. DFT starts from a learned potential's guess (PET-MAD or PET-OMat) where that lies near the starting structure, and from the starting structure too where the guess goes far. A few collinear magnetic orders are tried wherever a moment survives, and the relaxation keeps the starting symmetry unless such an order lowers it. All this is at 0 K, for perfectly ordered crystals, without zero-point energy, spin–orbit coupling or a Hubbard U. D4 adds an attraction between pairs of atoms, whose strength goes by their elements, their numbers of neighbours and their estimated charges, and a term for triples. For many elements the pairs' strength can change abruptly with the number of neighbours, which put steps of up to 40 meV per atom in the energies of their measured crystals as we scaled the cells. Such steps turned up with Be, Na, Mg, K, Ca, Cr, Mn, Fe, Co, Ni, Rb, Sr, Tc, Ru, Pd, In, Sn, Cs, Ba, Eu, Re, Os, Tl and Pb, though seldom with some of them. Smaller ones, of up to about 7 meV per atom, also turned up with some of the other elements, most often Mo and W.", "caveats": ["Spin–orbit coupling, which is left out, may narrow or close this gap. In our tests on 266 insulators with bismuth, pooled over methods from PBE and r²SCAN to hybrids and G₀W₀, it took 0.45 eV off the gap in the median, and up to 1.7."]}, "notes": ["The dispersion term of r²SCAN+D4 can change abruptly with an atom's number of neighbours. As we scaled measured crystals' cells, this put steps of up to 13 meV per atom in the energies of some with Pb. We didn't check this crystal or its elements' references for such a step. One could make its cell and energy wrong."], "structure": {"cell": {"a": 11.976, "b": 4.052, "c": 14.622}, "sites": [["Pb", "4c", 0.2364, 0.25, 0.1562], ["Bi", "4c", 0.0728, 0.25, 0.8942], ["Bi", "4c", 0.0858, 0.25, 0.3946], ["S", "4c", 0.0103, 0.25, 0.2136], ["S", "4c", 0.0645, 0.25, 0.5891], ["S", "4c", 0.2695, 0.25, 0.8031], ["S", "4c", 0.3506, 0.25, 0.5179]], "relaxed_in": "r²SCAN+D4", "starting_structure": "a measured one from the Crystallography Open Database", "before_relaxation": {"space_group": "Pnma", "cell": {"a": 11.802, "b": 4.076, "c": 14.569}, "sites": [["Pb", "4c", 0.2467, 0.25, 0.1526], ["Bi", "4c", 0.0681, 0.25, 0.8906], ["Bi", "4c", 0.1019, 0.25, 0.4053], ["S", "4c", 0.0174, 0.25, 0.2117], ["S", "4c", 0.0532, 0.25, 0.5931], ["S", "4c", 0.2587, 0.25, 0.7972], ["S", "4c", 0.3356, 0.25, 0.5161]]}}, "values": {"volume_Å3_per_atom": 25.34, "density_g_per_cm3": 7.05, "formation_energy_eV_per_atom": -0.519, "band_gap_eV": 1.23, "least_direct_gap_eV": 1.39, "magnetic_order": "none"}, "measured": ["Measured at an unlisted temperature: a = 11.802 Å, b = 4.076 Å and c = 14.569 Å (Olsen et al., Physics and Chemistry of Minerals, 2007; COD 9010916). The relaxed volume is 1.2% larger. In the measured cell, the relaxed fractional coordinates put every atom within 0.25 Å of its measured place."], "notes_on_the_results": {"notes": ["Relaxed PbBi₂S₄: space group Pnma, 28 atoms in the primitive cell, 25.34 Å³ per atom, 7.05 g/cm³", "Neighbours: Pb has 7 S at 2.83 to 3.28 Å [1 more S at 3.79 Å]. Bi1 has 6 S at 2.71 to 2.96 Å [BiS₆ octahedron, angles 86 to 95°]. Bi2 has 6 S at 2.72 to 2.98 Å. S1 has 3 Bi (2 at 2.75 and 1 at 2.80 Å) and 1 Pb at 2.83 Å. S2 has 3 Bi (2 at 2.72 and 1 at 2.86 Å) and 2 Pb at 3.28 Å. S3 and S4 have 3 Bi at 2.71 to 2.98 Å and 2 Pb at 2.95 to 3.05 Å. The shortest Pb–Bi distance is 3.92 Å.", "DFT ends in this structure both from the starting structure and from a learned potential's guess.", "Formation energy: −0.519 eV per atom, from fcc Pb (space group Fm-3m), rhombohedral Bi (space group R-3m) and orthorhombic S₈ (space group Fddd).", "Magnetism: no moments survive from a start with parallel spins.", "Band gap (r²SCAN+D4): 1.23 eV, indirect, from the zone-boundary point k = (0, 0.5, 0) to a point near k = (0.42, 0, 0). The least direct gap is 1.39 eV, at a point near k = (0.36, 0, 0). Spin–orbit coupling, which is left out, may narrow or close this gap. In our tests on 266 insulators with bismuth, pooled over methods from PBE and r²SCAN to hybrids and G₀W₀, it took 0.45 eV off the gap in the median, and up to 1.7. Here k is in the reciprocal axes of the conventional cell."]}, "run_times": {"this_calculation": ["The learned potential PET-MAD, first guess at the structure, which DFT may not use (28 atoms): 10 s on 4 vCPUs (AMD EPYC).", "r²SCAN+D4 single point, 2 runs (28 atoms, 12 k-points, spin-polarised): 92 to 98 s each on 4 vCPUs (Intel Xeon).", "r²SCAN+D4 single point (28 atoms, 56 k-points): 17 s on 16 vCPUs (AMD EPYC).", "r²SCAN+D4 relaxation, 3 runs (28 atoms, 12 k-points): from 15 s (5 steps) to 39 s (10 steps) on 16 vCPUs (AMD EPYC), summing to 76 s.", "r²SCAN+D4 single point with band energies, 2 runs (28 atoms, 12 k-points): 13 s (bands at 46 k-points) and 13 s (bands at 23 k-points) on 16 vCPUs (AMD EPYC).", "r²SCAN+D4 single point with band energies (28 atoms, 12 k-points, bands at 7 k-points): 22 s on 4 vCPUs (AMD EPYC).", "Together these used 47 vCPU-minutes."]}}